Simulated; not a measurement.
{"formula": "YPdAuIn", "space_group": "F-43m", "property": "optical response and colour of a metal", "method": {"name": "r²SCAN", "program": "dft", "known_error": "In our tests on 21 metals, its reflectance near 633 nm missed the measured one by 4 percentage points in the median, but by 19 to 28 in copper, TiN and AuAl₂, and in an earlier test by 38 in VN."}, "notes": ["The spectrum is that of independent particles, without local fields or spin–orbit coupling. The free electrons' damping isn't calculated, but taken as 0.1 eV. The transitions between bands are smeared by 0.1 eV, and their lifetimes, which would smooth peaks and dips, are left out.", "A reflectance is a flat surface's at normal incidence, and the colour is that of its mirror reflection in daylight. They and ε are means over polarisations. The film is free-standing and has that mean ε, and the sunlight is AM1.5G. The sphere is far smaller than the wavelength, and a value for a range is a mean over photon energy. The dip is the lowest clear local minimum from 390 to 750 nm, and its place is only rough.", "r²SCAN puts the filled d bands of Au too high, so any transitions from them begin too low, in a true metal by some tenths of an eV.", "The lowest plasmon is taken as the first energy at which ε₁ rises through zero with an ε₂ under 2, or under 5 if that zero is sharp. The strongest peak of energy loss can lie far higher. Over 8 eV ε₁ often grazes zero, so the plasmon can be many eV wide, and another zero could have counted. Its energy hasn't been tested against measurement."], "values": {"unscreened_plasma_energy_of_free_electrons_eV": 5.95, "lowest_plasmon_eV": 12.02, "interband_onset_eV": null, "reflectance_percent": {"450 nm": 26, "550 nm": 67, "633 nm": 73, "650 nm": 74}, "permittivity_at_633_nm": {"ε1": -11, "ε2": 7.8}, "dip_in_reflectance": {"wavelength_nm": 440, "reflectance_percent": 26}, "interband_ε2": {"0.5 eV": 82, "0.75 eV": 52, "1 eV": 35, "1.25 eV": 20, "1.5 eV": 13, "2 eV": 7.1, "3 eV": 6.6, "5 eV": 8.6}, "plasmonic_quality_−ε1/ε2_at_633_nm": 1.4, "colour_CIELAB": {"L*": 84, "a*": -3, "b*": 37, "C*": 38}, "sunlight_absorbed_by_an_opaque_piece_percent": 30, "daylight_through_a_10_nm_film_percent": 53, "absorption_of_a_small_sphere_in_water_um2_per_um3": {"400 to 700 nm": 33, "700 to 1350 nm": 3.3}, "mean_interband_ε2_from_800_to_2500_nm": 36}, "structure": {"cell": {"a": 6.853}, "sites": [["Y", "4a", 0, 0, 0], ["Pd", "4c", 0.25, 0.25, 0.25], ["Au", "4d", 0.75, 0.75, 0.75], ["In", "4b", 0.5, 0.5, 0.5]], "relaxed_in": "r²SCAN", "starting_structure": "a calculated one from the Materials Project"}, "ground_state": {"method": "r²SCAN", "program": "dft", "energy_above_hull_meV_per_atom": 41, "magnetic_order": "none"}, "notes_on_the_results": {"notes": ["The mean ε₁ first rises through zero at 2.69 eV, but with an ε₂ of 4.4 that is too damped to count as a plasmon. With such a loss a zero counts only if its width is under a fifth of its energy, and this one's width is 0.65 eV. The lowest zero that is sharp, or has little loss, is the plasmon at 12.02 eV.", "Up to 8 eV, the mean ε₂ of the transitions between bands has a local peak of 9.3 at 5.3 eV. It is already over 1 at 0.3 eV, the lowest energy that is looked at, so no onset is given. A clear window, in which it stays under 1 just above the plasmon, is looked for only where the plasmon lies under 5 eV.", "Between 0.5 and 5 eV, a small sphere of it in water absorbs with its most prominent peak at 2.43 eV, where its cross-section for each volume is 61 μm² per μm³ and ε is −3.4 + 4.2i. The sphere's plasmon needs ε₁ near −3.5 and a small ε₂."]}, "run_times": {"this_property": ["r²SCAN single point with independent-particle optics (4 atoms, 9×9×9 k-mesh, 66 bands, k·p interpolation between the k-points): 27 s on 4 vCPUs (AMD EPYC)."]}}